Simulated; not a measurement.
{"formula": "C10H9NO", "space_group": "P2_1", "property": "band gap", "method": {"name": "HSE06, without phonons or spin–orbit coupling, but for the values that name the coupling", "program": "dft", "known_error": "In our tests on crystals of molecules or rare-gas atoms, HSE06's gap was 2 to 4.6 eV narrower than our G₀W₀'s and 3.8 narrower than one measured band gap, though 0.3 above one edge of absorption."}, "notes": ["HSE06's band edges were sought on its k-mesh, at points where the ground state's bands lie at or near their edges, and where its own levels pointed to a narrower gap. So a place that symmetry doesn't fix is usually taken from those bands, and is only rough.", "Coordinates of k are in the reciprocal axes of the conventional cell."], "values": {"band_gap_eV": 4.27, "gap_type": "direct", "valence_top_at": "near k = (0, 0.41, 0.3)", "conduction_bottom_at": "near k = (0, 0.41, 0.3)", "least_direct_gap_eV": 4.27, "band_gap_with_spin_orbit_eV": 4.27}, "structure": {"cell": {"a": 7.089, "b": 5.411, "c": 10.179, "beta": 99.35}, "sites": [["C", "2a", 0.146, 0.0155, 0.3722], ["C", "2a", 0.1756, 0.0151, 0.5104], ["C", "2a", 0.2084, 0.8177, 0.3033], ["C", "2a", 0.2221, 0.2042, 0.0208], ["C", "2a", 0.2492, 0.0319, 0.8022], ["C", "2a", 0.2705, 0.8171, 0.5809], ["C", "2a", 0.2973, 0, 0.9529], ["C", "2a", 0.3013, 0.619, 0.3728], ["C", "2a", 0.3074, 0.8097, 0.7288], ["C", "2a", 0.3336, 0.6194, 0.5108], ["H", "2a", 0.0753, 0.1702, 0.3174], ["H", "2a", 0.095, 0.059, 0.7731], ["H", "2a", 0.1244, 0.1696, 0.5624], ["H", "2a", 0.1831, 0.8155, 0.1956], ["H", "2a", 0.2361, 0.8273, 0.9828], ["H", "2a", 0.3167, 0.1987, 0.77], ["H", "2a", 0.3462, 0.4638, 0.3182], ["H", "2a", 0.4085, 0.4682, 0.5664], ["H", "2a", 0.4517, 0.9923, 0.9865], ["O", "2a", 0.3815, 0.6299, 0.789], ["N", "2a", 0.1621, 0.3699, 0.0725]], "relaxed_in": "r²SCAN+rVV10", "starting_structure": "a measured one from the Crystallography Open Database"}, "ground_state": {"method": "r²SCAN+rVV10", "program": "dft", "energy_above_hull_meV_per_atom": 208, "band_gap_eV": 3.36, "magnetic_order": "none"}, "notes_on_the_results": {"notes": ["Spin–orbit coupling doesn't change the gap in r²SCAN on this structure, and so is taken not to change HSE06's.", "The remaining notes are on the crystal's structure and ground state.", "Its volume ends 9% smaller than in the measured structure from which it began. The calculation leaves out thermal and zero-point expansion."]}, "run_times": {"this_property": ["HSE06 single point with band energies (42 atoms, 18 k-points, bands at 7 k-points): 24 s on 16 vCPUs (AMD EPYC).", "r²SCAN single point, 2 runs (42 atoms): 7 s (32 k-points) and 15 s (120 k-points) on 16 vCPUs (AMD EPYC).", "r²SCAN single point with band energies, 2 runs (42 atoms, 32 k-points): 10 s (bands at 21 k-points) and 22 s (bands at 85 k-points) on 16 vCPUs (AMD EPYC).", "r²SCAN+SOC single point with band energies (42 atoms, 32 k-points, with a search for the band edges over many further k-points): 43 s on 16 vCPUs (AMD EPYC).", "Together these used 32 vCPU-minutes.", "Of these, the runs added for a study of the band edges with spin–orbit coupling (methods run: r²SCAN, r²SCAN+SOC) used 26 vCPU-minutes.", "A calculation may also rest on runs that weren't added for it."]}}